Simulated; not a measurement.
{"compound": "Tb(bipy)(hfac)3", "formula": "C25H11F18N2O6Tb", "g_per_mol": 936.3, "ligands_with_charges_guessed_from_their_bond_lengths": {"bipy": "c1ccnc(c1)-c1ccccn1, bound by 2 N", "hfac": "FC(F)(F)C(=O)C=C([O-])C(F)(F)F, bound by 2 O"}, "crystal": "The start is a measured structure (at 113 K, Ya-Li Wang et al., 2013, doi:10.1021/ic400006n; COD 4335318). Some of its sites were disordered, and only one of each was kept. As it's used here, it's in P-1 and is made of molecules, with 4 C25H11F18N2O6Tb in a primitive cell.", "method": "Plane-wave PAW DFT in VASP 6.6.1, at 520 eV, without spin–orbit coupling. rev-vdW-DF2 relaxed the crystal, with its cell and in its starting symmetry unless a mode at Γ proved clearly unstable, and the free molecule. r²SCAN-D4, r²SCAN+rVV10 and, in all but the dearest crystals, PBE0-D4 are single points on those structures. The compound is taken to stay this crystal and to evaporate whole: melting, other crystal forms, the loss of a ligand and decomposition weren't calculated, so a value doesn't show that it can be sublimed. Each molecule is in a cube that keeps it over 9 Å from its images, with a dipole correction. The crystal's k-mesh is 2×1×1 for its energies, in a primitive cell of 11.8×15.7×17.6 Å, and repeats over at least 10.5 Å for its relaxation. PBE0's exact exchange is cut off at 7 Å in both phases. No larger or smaller molecule was tried in the vapour. Its vibrations weren't calculated, so it has no vapour pressure, and the crystal's stability is untested.", "known_errors": ["In a check against measurements, rev-vdW-DF2 met our marks for enthalpies and temperatures, but missed our mark for changes between like compounds. They're mostly halides, carbonyls, cyclopentadienyls and β-diketonates, with no amide or alkoxide. Some vibrations, single points and gases' shapes were redone after its first scores.", "On 69 measured crystals the enthalpy's mean error was 13% in rev-vdW-DF2, 13% in r²SCAN-D4, 19% in r²SCAN+rVV10 and 11% in PBE0-D4, with biases of +8%, +3%, +17% and +3%. Part of that is the measurements', as two of one compound differ by 13% on average, in the 39 that have several. In rev-vdW-DF2 the change between 92 like pairs was off by 14 kJ/mol (81% of its mean size), with the right sign in 40 of the 53 changes of 10 kJ/mol or more.", "On 29, the kelvins at which a measured pressure is reached were off by 8%, 12%, 8% and 12%, in that order of methods, and the pressures by a mean 1.0, 1.6, 1.0 and 1.7 powers of ten. For the 16 metal-organics, hypothetical packings included, log10 of the calculated pressure over the measured one averaged +1.2, +1.9, +0.1 and +2.4, and 9 M(acac)3's entropies of sublimation were 12 to 20% too high, which r²SCAN+rVV10's high enthalpies offset.", "Hypothetical packings were off by 24% in 25 enthalpies and 15% in 6 temperatures, in rev-vdW-DF2. The worst temperature, ZrBr4's, was off by -44%.", "A second DFT program, our DFT code, repeated 44 early crystals' static energies on the same structures. It differed by a mean 1.5% in r²SCAN+rVV10, but was always lower in rev-vdW-DF2: by 4 to 7% for compounds with carbon, and by up to 18% for halides.", "In small crystals, 680 eV (six tested) or finer grids (five) moved the static energies by 0.6% at most. Another 3 Å on the least vacuum and the mesh's least repeat (eleven) moved them by up to 0.3%, or 2% in SbI3. A larger cell for the vibrations moved six crystals' entropies by up to 1.6%, and their lowest optical modes by up to 7%, but in 39 whose first cell had forces of over 0.04 eV/Å it moved the entropy by up to 6%, and in 17 of those a low mode by 10 to 58%. ", "For a random 30 early molecules of over 35 atoms, a longer search of the gas's shapes, from another seed, gained at most 0.6 kJ/mol (0.3% of the static energy). "], "spin": {"net_unpaired_electrons": "0", "about": "No other spin of the crystal's own molecule was calculated. The 4f shell of Tb is held in the core, and isn't counted."}, "sublimation": [{"change": "Tb(bipy)(hfac)3, crystal → Tb(bipy)(hfac)3, gas", "static_energy_kJ_per_mol": {"rev-vdW-DF2": 166.0, "r²SCAN-D4": 161.6, "r²SCAN+rVV10": 197.3, "PBE0-D4": 144.2, "range": "53.1 kJ/mol, 32% of their mean size"}, "enthalpy_at_298_K_kJ_per_mol_guessed_as_2RT_less": {"rev-vdW-DF2": 161.1, "r²SCAN-D4": 156.6, "r²SCAN+rVV10": 192.4, "PBE0-D4": 139.2, "range": "53.2 kJ/mol, 33% of their mean size"}}], "parts_of_the_first_static_energy_kJ_per_mol": {"parting_the_rigid_molecules_in_rev-vdW-DF2": 181.8, "their_relaxing_in_the_gas_in_rev-vdW-DF2": -15.8, "the_D4_term_of_r²SCAN-D4": 105.2, "the_D4_term_of_PBE0-D4": 173.2}, "in_rev-vdW-DF2": {"mean_bonds_Å": {"measured": {"Tb–O": 2.357, "Tb–N": 2.507}, "relaxed_crystal": {"Tb–O": 2.354, "Tb–N": 2.516}, "gas": {"Tb–O": 2.334, "Tb–N": 2.527}}, "crystal": {"density_g_per_cm3": 2.08, "short_contacts_between_molecules_Å": {"F···H": 2.38, "F···C": 3.01, "N···C": 3.24, "Tb···F": 4.25}, "space_group": "P-1", "hall_symbol": "-P 1", "cell_Å_and_degrees": [11.784, 15.657, 17.624, 78.528, 77.442, 72.118], "fractional_sites": "Tb 0.0226 0.2403 0.9864; Tb 0.5307 0.2582 0.4680; F 0.5412 0.1207 0.9041; F 0.4397 0.0460 0.8646; F 0.4222 0.1897 0.8173; F 0.2109 0.2468 0.2012; F 0.2632 0.0979 0.2172; F 0.3999 0.1716 0.1650; F 0.8710 0.4407 0.6984; F 0.9866 0.3016 0.6901; F 0.0605 0.4042 0.7148; F 0.5667 0.3333 0.8859; F 0.5597 0.4074 0.9813; F 0.6023 0.2587 0.0015; F 0.9696 0.0452 0.8080; F 0.8114 0.0082 0.8821; F 0.7966 0.1499 0.8294; F 0.7957 0.1016 0.2151; F 0.6553 0.1200 0.1446; F 0.7822 0.9858 0.1680; F 0.1271 0.2544 0.4437; F 0.0852 0.3893 0.4794; F 0.0747 0.3774 0.3589; F 0.4022 0.3792 0.1580; F 0.5203 0.4470 0.1886; F 0.5866 0.3023 0.1759; F 0.9292 0.0339 0.3506; F 0.9360 0.1728 0.3000; F 0.0451 0.0964 0.3904; F 0.7683 0.0863 0.6974; F 0.9113 0.1546 0.6469; F 0.7261 0.2351 0.6855; F 0.8751 0.3459 0.4794; F 0.7952 0.4794 0.4155; F 0.8035 0.4656 0.5407; F 0.4881 0.3662 0.7397; F 0.3126 0.3859 0.7054; F 0.3865 0.5021 0.6921; O 0.2219 0.1722 0.9283; O 0.1414 0.1906 0.0861; O 0.0070 0.3208 0.8590; O 0.8141 0.3014 0.9807; O 0.9831 0.1409 0.9178; O 0.9275 0.1448 0.0804; O 0.3286 0.3187 0.4532; O 0.5270 0.3202 0.3336; O 0.7252 0.1759 0.4092; O 0.6456 0.1936 0.5687; O 0.6462 0.3598 0.4556; O 0.4401 0.3515 0.5665; N 0.1210 0.3650 0.9741; N 0.9419 0.3405 0.0917; N 0.4056 0.1678 0.5680; N 0.4872 0.1334 0.4195; C 0.2661 0.4761 0.9730; C 0.8928 0.4113 0.2321; C 0.2797 0.4331 0.9083; C 0.8236 0.3590 0.2200; C 0.1778 0.4638 0.0377; C 0.9856 0.4287 0.1726; C 0.3477 0.1590 0.0228; C 0.8008 0.3476 0.8444; C 0.8424 0.0721 0.0086; C 0.2050 0.3784 0.9114; C 0.8518 0.3250 0.1489; C 0.1056 0.4078 0.0369; C 0.0085 0.3925 0.1026; C 0.3241 0.1558 0.9490; C 0.2526 0.1753 0.0866; C 0.9231 0.3452 0.8185; C 0.7561 0.3247 0.9238; C 0.9056 0.0962 0.9346; C 0.8572 0.1000 0.0757; C 0.4335 0.1281 0.8837; C 0.2830 0.1727 0.1681; C 0.9610 0.3736 0.7295; C 0.6202 0.3304 0.9476; C 0.8714 0.0730 0.8631; C 0.7733 0.0761 0.1522; C 0.2047 0.1200 0.6616; C 0.4132 0.0146 0.3553; C 0.2686 0.1641 0.6909; C 0.5060 0.0515 0.3136; C 0.2453 0.0974 0.5860; C 0.3586 0.0373 0.4296; C 0.3218 0.3493 0.3158; C 0.8519 0.1467 0.5061; C 0.5885 0.4221 0.5764; C 0.3681 0.1866 0.6420; C 0.5399 0.1106 0.3478; C 0.3470 0.1214 0.5405; C 0.3975 0.0969 0.4608; C 0.2730 0.3363 0.3958; C 0.4449 0.3430 0.2914; C 0.8274 0.1496 0.4310; C 0.7585 0.1692 0.5691; C 0.6630 0.4011 0.5054; C 0.4830 0.3937 0.6020; C 0.1378 0.3409 0.4194; C 0.4881 0.3677 0.2027; C 0.9359 0.1138 0.3674; C 0.7925 0.1616 0.6503; C 0.7846 0.4246 0.4855; C 0.4154 0.4125 0.6852; H 0.3232 0.5194 0.9729; H 0.8750 0.4387 0.2872; H 0.3470 0.4416 0.8563; H 0.7497 0.3437 0.2647; H 0.1654 0.4981 0.0883; H 0.0402 0.4698 0.1814; H 0.4405 0.1456 0.0315; H 0.7397 0.3675 0.8017; H 0.7780 0.0331 0.0142; H 0.2119 0.3437 0.8618; H 0.8011 0.2828 0.1370; H 0.1247 0.1026 0.6974; H 0.3841 0.9680 0.3304; H 0.2417 0.1813 0.7505; H 0.5511 0.0349 0.2554; H 0.1970 0.0622 0.5625; H 0.2871 0.0077 0.4634; H 0.2626 0.3664 0.2724; H 0.9451 0.1263 0.5156; H 0.6153 0.4575 0.6138; H 0.4203 0.2216 0.6623; H 0.6122 0.1413 0.3175"}, "gas": {"Tb(bipy)(hfac)3": {"search": "The learned potential OrbMol-v2 relaxed 16 shaken starts, with any groups turned, and no other isomer tried. DFT relaxed the shape that it has in the crystal's start, and the potential's lowest. They ended within 0.3 kJ/mol.", "ligand_atoms_at_bonding_distance": "Tb has 2 N and 6 O", "dipole_D": 10.69, "structure_Å": "Tb 0.034 0.182 0.029; F -5.360 2.009 0.946; F -4.892 -0.134 0.826; F -4.187 1.048 2.540; F -0.515 5.007 -0.745; F -1.218 4.301 -2.706; F -2.648 5.131 -1.262; F 0.559 -3.605 4.313; F -1.405 -2.918 3.604; F -0.104 -1.550 4.728; F 3.649 -4.207 0.849; F 4.461 -2.325 0.054; F 3.037 -3.500 -1.139; F -2.503 -4.016 -1.054; F -1.106 -4.828 -2.541; F -0.512 -4.708 -0.428; F 2.657 -0.341 -4.010; F 1.545 -1.906 -5.077; F 0.768 0.149 -5.021; O -2.224 0.430 0.539; O -0.686 2.207 -0.948; O -0.034 -0.959 2.049; O 1.903 -1.233 0.065; O -0.857 -1.869 -0.629; O 0.571 -0.070 -2.214; N 0.163 1.927 1.866; N 2.023 1.725 -0.050; C -0.050 4.090 3.599; C 3.885 3.712 -0.614; C -0.881 2.983 3.752; C 3.908 2.508 -1.312; C 0.900 4.091 2.582; C 2.931 3.901 0.382; C -2.893 2.627 -0.129; C 1.533 -2.756 1.874; C 0.104 -2.354 -2.765; C -0.739 1.923 2.859; C 2.953 1.544 -0.999; C 0.994 2.986 1.727; C 2.010 2.882 0.652; C -3.066 1.371 0.469; C -1.698 2.946 -0.790; C 0.493 -2.029 2.469; C 2.169 -2.286 0.717; C -0.624 -2.643 -1.600; C 0.638 -1.079 -2.979; C -4.399 1.073 1.187; C -1.535 4.358 -1.389; C -0.112 -2.541 3.792; C 3.340 -3.095 0.128; C -1.198 -4.063 -1.418; C 1.403 -0.806 -4.289; H -0.133 4.947 4.271; H 4.606 4.501 -0.838; H -1.630 2.932 4.542; H 4.642 2.312 -2.093; H 1.564 4.946 2.463; H 2.907 4.837 0.937; H -3.701 3.353 -0.097; H 1.880 -3.674 2.339; H 0.236 -3.124 -3.519; H -1.362 1.030 2.936; H 2.920 0.590 -1.527"}}}, "run_times": ["r²SCAN single point on a molecule, to choose its spin, in VASP (63 atoms): 138 s on 16 vCPUs (AMD EPYC).", "rev-vdW-DF2 relaxation of a crystal and its cell in VASP (252 atoms): 5,307 s on 32 vCPUs (Intel Xeon).", "single points on a crystal, up to r²SCAN+rVV10, in VASP (252 atoms): 1,906 s on 32 vCPUs (AMD EPYC).", "single points on a crystal, up to PBE0, in VASP (252 atoms): 13,930 s on 32 vCPUs (Intel Xeon).", "rev-vdW-DF2 single point on a molecule in its crystal's shape, in VASP, 2 runs (63 atoms): 339 to 427 s each on 16 vCPUs (AMD EPYC).", "a search of a molecule's shapes, with the learned potential OrbMol-v2 (63 atoms): 120 s on 8 vCPUs (AMD EPYC).", "rev-vdW-DF2 relaxation of a molecule in VASP, 2 runs (63 atoms): 6,625 to 8,455 s each on 16 vCPUs (AMD EPYC, Intel Xeon).", "single points on a molecule, up to r²SCAN+rVV10, in VASP (63 atoms): 1,298 s on 16 vCPUs (AMD EPYC).", "single points on a molecule, up to PBE0, in VASP (63 atoms): 2,758 s on 16 vCPUs (AMD EPYC)."]}